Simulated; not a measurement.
{"formula": "La2Pt4Ge3As", "space_group": "P-4m2", "property": "Bader charges", "method": {"name": "r²SCAN, with Bader's analysis of the density", "program": "our DFT code", "known_error": "In our tests on over 100 crystals, our DFT code's and VASP's mean charges of an element differed by 0.01 e in the median, and by about 0.3 e at most, in perchlorates, where our DFT code's match a calculation with all the electrons."}, "notes": ["Sites are numbered by element in the order of the structure's list, and are given only where an element's atoms differ by 0.05 e or more.", "A Bader charge is not an oxidation state: in a salt it's usually smaller, and in an alloy it also counts how the atoms share the space.", "Our own script averages the atoms' charges, and gives any maximum of the density on a bond between two like atoms of a non-metal or metalloid to those atoms.", "Electrons between the atoms, as in an electride, count as an atom's unless the density has a maximum there.", "The values leave out spin–orbit coupling."], "values": {"mean_charges_e": {"La": 1.66, "Pt": -1.02, "Ge": 0.27, "As": -0.07}, "charges_of_unlike_sites_e": {"Pt1": -0.95, "Pt2": -0.94, "Pt3": -1.09}, "mean_basin_volumes_Å3": {"La": 21.0, "Pt": 22.5, "Ge": 15.6, "As": 17.2}}, "structure": {"cell": {"a": 4.451, "c": 9.89}, "sites": [["La", "2g", 0, 0.5, 0.2527], ["Pt", "1a", 0, 0, 0], ["Pt", "1b", 0.5, 0.5, 0], ["Pt", "2g", 0, 0.5, 0.6207], ["Ge", "1c", 0.5, 0.5, 0.5], ["Ge", "2g", 0, 0.5, 0.8728], ["As", "1d", 0, 0, 0.5]], "relaxed_in": "r²SCAN", "starting_structure": "a calculated one from the Alexandria database"}, "ground_state": {"method": "r²SCAN", "program": "our DFT code", "energy_above_hull_meV_per_atom": 36, "magnetic_order": "none"}, "run_times": {"this_property": ["Our DFT code, r²SCAN single point with Bader charges (10 atoms, 432 k-points): 52 s on 4 vCPUs (AMD EPYC)."]}}